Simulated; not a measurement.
{"formula": "La8Rh5Cu", "space_group": "I-4", "property": "relaxed structure and formation energy", "method": {"name": "r²SCAN", "program": "dft", "known_error": "On alloys and other crystals with few anions or none in our tests, it missed measured formation enthalpies by 0.05 eV per atom and volumes by 1.5% on average. Its competing phases and elements may have used any of our builds. Put on one zero, their energies agreed within 0.13 meV per atom in nine of ten, but about one magnetic run in fifty ended in another state."}, "notes": ["A learned potential took the relaxation's first steps, and DFT finished it. No distortion of lower symmetry was looked for, except any that an order of spins or orbitals brings, so the crystal may be unstable against one.", "The hull is built from a list of measured and predicted phases of these elements, in the same method. Most of those were relaxed by a learned potential and then loosely by DFT, which in a few left the potential's cell as it was.", "In our tests the cohesive energies of 22 transition metals missed by 0.4 eV per atom on average, and a compound carries its elements' errors in proportion.", "The states at the Fermi level are averaged over about 0.1 eV.", "A label such as La1 counts that element's sites, in the structure's order.", "The formation energy is relative to double hcp La, fcc Rh and fcc Cu.", "Our list of phases has no other structure of this formula, so none was compared."], "structure": {"cell": {"a": 9.075, "c": 8.929}, "sites": [["La", "8g", 0.0519, 0.3001, 0.9255], ["La", "8g", 0.0584, 0.1899, 0.3264], ["Rh", "2a", 0, 0, 0], ["Rh", "8g", 0.1336, 0.2456, 0.625], ["Cu", "2c", 0, 0.5, 0.25]], "relaxed_in": "r²SCAN", "before_relaxation": {"source": "a calculated one from the Alexandria database", "space_group": "I-4", "cell": {"a": 9.093, "c": 8.974}, "sites": [["La", "8g", 0.0551, 0.3026, 0.9274], ["La", "8g", 0.0593, 0.1874, 0.3231], ["Rh", "2a", 0, 0, 0], ["Rh", "8g", 0.1315, 0.2469, 0.6245], ["Cu", "2c", 0, 0.5, 0.25]]}}, "values": {"formation_energy_eV_per_atom": -0.641, "energy_above_hull_meV_per_atom": 5, "cohesive_energy_eV_per_atom": 5.11, "band_gap_eV": 0.0, "states_at_fermi_level_per_eV_per_atom": 0.27, "unenhanced_sommerfeld_coefficient_mJ_per_K2_per_mol_of_atoms": 0.63, "density_g_per_cm3": 7.63, "volume_Å3_per_atom": 26.26, "magnetic_order": "none", "dimensions_of_bonding": 3, "is_polar": false, "nearest_neighbours_Å": {"La–Rh": 2.8, "La–Cu": 2.94}, "neighbours": {"La1": "5 Rh (3 at 2.83 to 2.88 and 2 at 3.39 to 3.57 Å), 1 Cu at 3.45 Å and 11 La at 3.65 to 4.17 Å", "La2": "5 Rh (2 at 2.80 to 2.84 and 3 at 3.37 to 3.43 Å), 1 Cu at 2.94 Å and 7 La at 3.61 to 4.01 Å", "Rh1": "8 La (4 at 2.84 and 4 at 3.43 Å)", "Rh2": "8 La (4 at 2.80 to 2.88 and 4 at 3.37 to 3.57 Å)", "Cu": "8 La (4 at 2.94 and 4 at 3.45 Å)"}, "lowest_mixture_of_other_formulas": [{"formula": "La5Rh3", "space_group": "P-1", "share_of_atoms": 0.476, "formation_energy_eV_per_atom": -0.67, "structure_is_from": "Alexandria"}, {"formula": "La4Rh3", "space_group": "I-43d", "share_of_atoms": 0.417, "formation_energy_eV_per_atom": -0.736, "structure_is_from": "the Materials Project"}, {"formula": "LaCu2", "space_group": "P6/mmm", "share_of_atoms": 0.107, "formation_energy_eV_per_atom": -0.195, "structure_is_from": "the Materials Project"}], "energy_above_that_mixture_meV_per_atom": 5}, "notes_on_the_results": {"notes": ["No lower state came from starting with parallel spins."]}, "run_times": {"relaxation_and_ground_state": ["The learned potential PET-MAD, first guess at the structure, which DFT may not use (14 atoms): 10 s on 4 vCPUs (Intel Xeon).", "r²SCAN single point, 2 runs (14 atoms): 22 s (3×3×3 k-mesh, spin-polarised) and 23 s (96 k-points, light settings) on 4 vCPUs.", "r²SCAN single point, 3 runs (14 atoms): from 16 s (96 k-points, spin-polarised, light settings) to 26 s (256 k-points) on 16 vCPUs (AMD EPYC), summing to 59 s.", "r²SCAN relaxation (14 atoms, 108 k-points, 5 steps): 21 s on 16 vCPUs (AMD EPYC).", "r²SCAN single point with band energies (14 atoms, 108 k-points, bands at 87 k-points): 34 s on 16 vCPUs (AMD EPYC).", "Together these used 34 vCPU-minutes."]}}